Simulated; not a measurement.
{"formula": "ErFeO3", "space_group": "Pnma", "property": "relaxed structure and ground state", "method": {"name": "BLYP", "program": "our DFT code", "in_general": "The crystal is relaxed with density functional theory in our DFT code, a plane-wave PAW code, using BLYP, a GGA functional, with spin. DFT starts from a learned potential's guess (PET-MAD or PET-OMat) where that lies near the starting structure, and from the starting structure too where the guess goes far. A few collinear magnetic orders are tried wherever a moment survives, and the relaxation keeps the starting symmetry unless such an order lowers it. All this is at 0 K, for perfectly ordered crystals, without zero-point energy, spin–orbit coupling, a Hubbard U or long-range dispersion forces.", "caveats": ["Holding 4f in the core can leave false steps in formation energy against La and Lu, which keep it in the valence. We haven't measured them in BLYP. A frozen 4f shell overstates the lanthanides' contraction. In our r²SCAN tests against measured cells, insulators' volumes were typically 2% too large with Pr or Nd and 1 to 2% too small with Dy to Tm, against 0.5% too large with Y, La or Lu.", "The ground state's runs didn't search the filling of the open d or f shell, so a state of lower energy, perhaps with a gap, may have been missed.", "Our PAW files hold the 4f electrons of Er in the core, as those of a trivalent ion, so its 4f moments and levels are left out unless a method treats that shell by name."]}, "notes": ["Er is calculated as trivalent, with its 4f electrons held in the core, so their moment and levels are left out. Its PAW file is pslibrary's, regenerated by Quantum ESPRESSO 7.5's atomic code with an added f projector that was set by agreement with VASP.", "Holding 4f in the core can leave false steps in formation energy against La and Lu, which keep it in the valence. We haven't measured them in BLYP. A frozen 4f shell overstates the lanthanides' contraction. In our r²SCAN tests against measured cells, insulators' volumes were typically 2% too large with Pr or Nd and 1 to 2% too small with Dy to Tm, against 0.5% too large with Y, La or Lu."], "structure": {"cell": {"a": 5.823, "b": 7.53, "c": 5.273}, "sites": [["Er", "4c", 0.0855, 0.25, 0.4797], ["Fe", "4a", 0, 0, 0], ["O", "4c", 0.4601, 0.25, 0.6187], ["O", "8d", 0.1741, 0.5589, 0.6995]], "relaxed_in": "BLYP", "starting_structure": "a measured one from the Crystallography Open Database", "before_relaxation": {"space_group": "Pnma", "cell": {"a": 5.582, "b": 7.591, "c": 5.263}, "sites": [["Er", "4c", 0.0691, 0.25, 0.4815], ["Fe", "4a", 0, 0, 0], ["O", "4c", 0.4594, 0.25, 0.6137], ["O", "8d", 0.1941, 0.5573, 0.691]]}}, "values": {"volume_Å3_per_atom": 11.56, "density_g_per_cm3": 7.79, "formation_energy_eV_per_atom": -2.534, "band_gap_eV": 0.0, "magnetic_order_without_4f_moments": "antiferromagnetic", "net_spin_moment_without_4f_moments_μB_per_formula_unit": 0.0, "largest_atomic_spin_moment_without_4f_moments_μB": 3.03}, "measured": ["Measured at an unlisted temperature: a = 5.582 Å, b = 7.591 Å and c = 5.263 Å (Marezio et al., Acta Crystallographica B 26, 2008, 1970; COD 2107087). The relaxed volume is 3.7% larger. In the measured cell, the relaxed fractional coordinates put every atom within 0.13 Å of its measured place."], "notes_on_the_results": {"notes": ["Relaxed ErFeO₃: space group Pnma, 20 atoms in the primitive cell, 11.56 Å³ per atom, 7.79 g/cm³", "Neighbours: Er has 8 O at 2.24 to 2.65 Å [1 more O at 3.24 Å]. Fe has 6 O (2 at 1.93, 2 at 2.00 and 2 at 2.21 Å) [FeO₆ octahedron, uneven bonds, angles 87 to 93°]. O1 has 2 Fe at 2.00 Å (141° apart) and 2 Er at 2.24 and 2.30 Å. O2 has 2 Fe at 1.93 and 2.21 Å and 3 Er (1 at 2.29, 1 at 2.49 and 1 at 2.65 Å). The shortest Er–Fe distance is 3.06 Å, Fe–Fe 3.76 Å and Er–Er 3.79 Å.", "Formation energy: −2.534 eV per atom, from hcp Er (space group P6_3/mmc), ferromagnetic bcc Fe (space group Im-3m) and O₂ molecules.", "Magnetism: antiferromagnetic, with no net moment. Spins are opposed in half of the Fe–Fe pairs at 3.76 Å and in all at 3.93 Å. The spins form (210) layers 1.4 Å apart, two up and two down. The pairs that O bridges at over 140° are Fe–O–Fe at 3.76 Å (141°), half opposed; and Fe–O–Fe at 3.93 Å (142°), all opposed. The moments within atomic spheres, whose radii are about 0.4 of each atom's shortest bond and so grow with it, are Fe ±3.03; O1 ±0.10 and 0.00; O2 ±0.05 and 0.00 μB. Er's 4f moment is left out, since its 4f electrons are held in the core.", "This is the lowest state found from 23 collinear starts. On the structure relaxed from parallel spins, rougher runs with fewer k-points give the states these energies in meV per Fe, by the share of Fe–Fe pairs that are opposed: this order (half at 3.69 Å, all at 3.95 Å and none at 5.25 Å), −61; all at 3.69 Å, all at 3.95 Å and none at 5.25 Å, −53; none at 3.69 Å, all at 3.95 Å and none at 5.25 Å, −44; half at 3.69 Å, half at 3.95 Å and none at 5.25 Å, −38; parallel, 0. With each relaxed and with the full k-points, this state lies 94 meV per Fe below parallel spins. The list leaves out further states, from −36 up.", "This order shifts atoms by up to 0.06 Å, which is averaged out in the structure above. Before that averaging, Fe has 6 O at 1.93 to 2.29 Å.", "Band gap (BLYP): none, or under 0.05 eV, as the valence and conduction bands touch or nearly do. The density of states at the Fermi level, averaged over about 0.1 eV, is 0.20 per eV per atom."]}, "run_times": {"this_calculation": ["The learned potential PET-OMat, first guess at the structure, which DFT may not use (20 atoms): 5 s on 4 vCPUs (AMD EPYC).", "Our DFT code, BLYP single point, 14 runs (20 atoms): from 10 s (90 k-points, light settings) to 66 s (72 k-points, spin-polarised, light settings) on 4 vCPUs (Intel Xeon), summing to 9.6 min.", "Our DFT code, BLYP single point, 19 runs (spin-polarised): from 10 s (20 atoms, 90 k-points, light settings) to 3.1 min (40 atoms, 210 k-points) on 16 vCPUs, summing to 11 min.", "Our DFT code, BLYP relaxation, 4 runs (spin-polarised): from 1.9 min (20 atoms, 180 k-points, 14 steps) to 19 min (40 atoms, 80 k-points, 13 steps) on 16 vCPUs, summing to 28 min.", "Our DFT code, BLYP single point with band energies, 4 runs (40 atoms, 210 k-points, spin-polarised): from 2.1 min (bands at 9 k-points) to 11 min (bands at 122 k-points) on 16 vCPUs, summing to 24 min.", "Together these used 17 vCPU-hours."]}}